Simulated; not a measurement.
{"formula": "Ni2Rh6Pt", "space_group": "C2/m", "property": "orbital make-up of the electronic states", "method": {"name": "r²SCAN, with Löwdin's projections of the states", "program": "our DFT code", "known_error": "In our tests on 61 crystals, our DFT code and VASP agreed within 0.05 eV on a centre and 1 point on a share nine times in ten, but another choice of orbitals often changes a share by 10 to 60% of itself, and typically moves a centre by 0.1 eV, or by 0.3 for an early metal's d and 0.7 for a metal's p."}, "notes": ["Our DFT code projects the states on free atoms' orbitals, made orthogonal by Löwdin's method, and our own script averages over energy, so counts and shares are approximate.", "A shell's centre is the mean energy of the middle 80% of its filled states, over all its element's atoms, and its marks are the means around their 10% and 90% points. Its count includes its share of the bonds, so a formally empty shell has one too.", "Energies are from the Fermi level, and states are counted down to −12 eV. A shell may have gaps between its marks, so its centre is a mean and needn't be a level. Weight in a distant band can pull a mark far out, and the centre too.", "Densities of states are of both spins, and are converged to about 5%, except beside narrow peaks and in dips. Those at the Fermi level are averaged over about 0.1 eV, so beside a steep edge they take in its tail.", "The rest of the states lies in shells that aren't named, such as most elements' outer s, or in no orbital, as between the atoms. Most metals' empty p shells aren't projected on, so their neighbours' counts and shares take in part of that weight.", "These states are calculated without spin–orbit coupling, which would split Pt 5d.", "The remaining notes are on the crystal's structure and ground state.", "r²SCAN can give a metal moments that are too large, or that the real one lacks, and can choose the wrong order."], "structure": {"cell": {"a": 11.497, "b": 2.676, "c": 8.034, "beta": 103.56}, "sites": [["Ni", "4i", 0.3338, 0, 0.7777], ["Rh", "4i", 0.0029, 0, 0.335], ["Rh", "4i", 0.3296, 0, 0.1151], ["Rh", "4i", 0.3294, 0, 0.4409], ["Pt", "2a", 0, 0, 0]], "relaxed_in": "r²SCAN", "starting_structure": "a calculated one from the Alexandria database"}, "values": {"filled_shells": {"Ni 3d": {"electrons_per_atom": 8.7, "centre_eV": -2.14, "lower_mark_eV": -4.2, "upper_mark_eV": -0.6}, "Rh 4d": {"electrons_per_atom": 8.2, "centre_eV": -3.05, "lower_mark_eV": -5.5, "upper_mark_eV": -0.6}, "Pt 5d": {"electrons_per_atom": 8.9, "centre_eV": -3.88, "lower_mark_eV": -6.0, "upper_mark_eV": -1.0}}, "states_at_the_fermi_level_per_eV_per_atom": 1.28, "mean_states_per_eV_per_atom_in_ranges_from_the_fermi_level": {"−1.5 to 0 eV": 1.46, "−0.3 to 0 eV": 1.31, "0 to 0.3 eV": 1.31, "0 to 1.5 eV": 0.9}, "shares_at_the_fermi_level_percent": {"Rh 4d": 67, "Ni 3d": 21, "Pt 5d": 7, "the rest": 5}, "states_at_the_fermi_level_per_eV_per_atom_of_its_element": {"Ni 3d": 1.2, "Rh 4d": 1.29, "Pt 5d": 0.84}}, "ground_state": {"method": "r²SCAN", "program": "our DFT code", "energy_above_hull_meV_per_atom": 45, "magnetic_order": "ferromagnetic"}, "notes_on_the_results": {"notes": ["Within 1.5 eV of the Fermi level the density of states, per eV and atom and averaged over about 0.1 eV, is highest (1.67) at −1.10 eV. Within 1.5 eV of the Fermi level it is lowest (0.27) at the upper end of that range."]}, "run_times": {"this_property": ["Our DFT code, r²SCAN single point with density of states (9 atoms, 980 k-points, 5,625-point k-mesh for the density of states, spin-polarised): 3.1 min on 16 vCPUs (AMD EPYC)."]}}